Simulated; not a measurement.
{"formula": "CsTl2GaF6", "space_group": "R-3m", "property": "relaxed structure and formation energy", "method": {"name": "r²SCAN", "program": "our DFT code", "known_error": "On oxides and halides in our tests, it missed measured formation enthalpies by 0.07 eV per atom and volumes by 1% on average. Its competing phases and elements may have used any of our builds. Put on one zero, their energies agreed within 0.13 meV per atom in nine of ten, but about one magnetic run in fifty ended in another state."}, "notes": ["A learned potential took the relaxation's first steps, and DFT finished it. No distortion of lower symmetry was looked for, except any that an order of spins or orbitals brings, so the crystal may be unstable against one.", "The values with spin–orbit coupling rest on a further run, with no atom moved. All the others leave it out. In our tests on six compounds, our DFT code and VASP differed by 0.01 eV per atom on average in the coupling's effect on the formation energy.", "The hull is built from a list of measured and predicted phases of these elements, in the same method. Most of those were relaxed by a learned potential and then loosely by DFT, which in a few left the potential's cell as it was.", "Without spin–orbit coupling, which lowers free atoms of Tl, Pb, Bi and Po, the cohesive energy is too high.", "The formation energy is relative to bcc Cs, hcp Tl, α-Ga and F₂ molecules.", "Our list of phases has no other structure of this formula, so none was compared.", "Without spin–orbit coupling, the gap in r²SCAN of a halide of Tl or Pb is typically about 10% too narrow.", "With spin–orbit coupling a gap in r²SCAN is usually too narrow, so it needn't be nearer the real one than the gap without."], "structure": {"cell": {"a": 5.987, "c": 20.186}, "sites": [["Cs", "3a", 0, 0, 0], ["Tl", "6c", 0, 0, 0.2106], ["Ga", "3b", 0, 0, 0.5], ["F", "18h", 0.1524, 0.8476, 0.5526]], "relaxed_in": "r²SCAN", "before_relaxation": {"source": "a calculated one from the Alexandria database", "space_group": "R-3m", "cell": {"a": 6.137, "c": 20.227}, "sites": [["Cs", "3a", 0, 0, 0], ["Tl", "6c", 0, 0, 0.2099], ["Ga", "3b", 0, 0, 0.5], ["F", "18h", 0.151, 0.849, 0.5537]]}}, "values": {"formation_energy_eV_per_atom": -2.591, "energy_above_hull_meV_per_atom": 13, "cohesive_energy_eV_per_atom": 3.89, "band_gap_eV": 5.07, "gap_is_direct": false, "least_direct_gap_eV": 5.08, "density_g_per_cm3": 5.77, "volume_Å3_per_atom": 20.89, "magnetic_order": "none", "formation_energy_with_spin_orbit_eV_per_atom": -2.553, "band_gap_with_spin_orbit_eV": 4.86, "least_direct_gap_with_spin_orbit_eV": 4.88, "dimensions_of_bonding": 3, "is_polar": false, "nearest_neighbours_Å": {"Ga–F": 1.9, "Tl–F": 2.7, "Cs–F": 2.97}, "neighbours": {"Cs": "6 F at 2.97 Å", "Tl": "9 F (3 at 2.70 and 6 at 3.00 Å)", "Ga": "6 F at 1.90 Å [GaF₆ octahedron]", "F": "1 Ga at 1.90 Å, 3 Tl (1 at 2.70 and 2 at 3.00 Å) and 1 Cs at 2.97 Å"}, "shortest_distances_of_other_pairs_Å": {"Tl–Ga": 3.57, "Tl–Tl": 3.88}, "lowest_mixture_of_other_formulas": [{"formula": "Tl3GaF6", "space_group": "C2/c", "share_of_atoms": 0.5, "formation_energy_eV_per_atom": -2.367, "structure_is_from": "our own calculations"}, {"formula": "Cs2TlGaF6", "space_group": "Fm-3m", "share_of_atoms": 0.5, "formation_energy_eV_per_atom": -2.842, "structure_is_from": "the Materials Project"}], "energy_above_that_mixture_meV_per_atom": 13}, "notes_on_the_results": {"notes": ["Through its 9 F, Tl shares faces with 3 Tl and 3 Ga, and corners with 6 Tl. Through its 6 F, Ga shares faces with 6 Tl. That count leaves out Cs.", "No moments survive from a start with parallel spins.", "The band gap is indirect, from a point near k = (0.21, 0.39, 1) to the zone-boundary point k = (0, 0.5, 1). At their nearest, the two edges' k-points lie 0.22 Å⁻¹ apart. The least direct gap lies at the zone-boundary point k = (0, 0.5, 1). Here k is in the reciprocal axes of the conventional cell."]}, "run_times": {"relaxation_and_ground_state": ["The learned potential PET-MAD, first guess at the structure, which DFT may not use (10 atoms): 18 s on 4 vCPUs (AMD EPYC).", "Our DFT code, r²SCAN single point, 3 runs (10 atoms): from 7 s (36 k-points) to 11 s (4×4×4 k-mesh, spin-polarised) on 4 vCPUs (Intel Xeon), summing to 26 s.", "Our DFT code, r²SCAN relaxation (10 atoms, 4×4×4 k-mesh, 5 steps): 8 s on 4 vCPUs (Intel Xeon).", "Our DFT code, r²SCAN single point with band energies, 3 runs (10 atoms, 4×4×4 k-mesh): from 7 s (bands at 15 k-points) to 13 s (bands at 26 k-points) on 4 vCPUs (Intel Xeon), summing to 31 s.", "Our DFT code, r²SCAN+SOC single point with band energies (10 atoms, 36 k-points, bands at 9 k-points): 17 s on 4 vCPUs (Intel Xeon).", "Our DFT code, r²SCAN+SOC single point with band energies (10 atoms, 36 k-points, with a search for the band edges over many further k-points): 6 s on 16 vCPUs (Intel Xeon).", "Together these used 8.3 vCPU-minutes."]}}